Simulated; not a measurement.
{"formula": "Ag3SbTe3", "space_group": "R-3", "property": "spin–orbit splittings at the band edges", "method": {"name": "r²SCAN with spin–orbit coupling", "program": "dft", "known_error": "In our tests on 11 semiconductors with no atom heavier than tellurium, r²SCAN's split-off energies were typically 5% under the measured ones (in Carrier and Wei, arXiv:cond-mat/0403409), while its gaps are usually too narrow, and its spin splittings have had only one test against measurement (Sakano et al., arXiv:1205.3005)."}, "notes": ["The bands, and so the gap, were made self-consistent with spin–orbit coupling, with no atom moved.", "The crystal has an inversion, which with time reversal keeps every level twofold, so no band's spins are split.", "Coordinates of k are in the reciprocal axes of the conventional cell.", "The remaining notes are on the crystal's structure and ground state.", "r²SCAN+rVV10 puts Cu's and Ag's filled d levels too high, so such a compound's gap is typically 0.6 to 1.1 eV too narrow, and can close."], "values": {"r²SCAN_gap_without_the_coupling_eV": 0.66, "r²SCAN_gap_with_the_coupling_eV": 0.6, "valence_top_at": "near k = (0, 0.19, 0.6)", "conduction_bottom_at": "near k = (0.19, 0.16, 0.17)", "valence_spin_splitting_meV": 0, "valence_spin_splitting_coefficient_α_eV_Å": 0, "conduction_spin_splitting_meV": 0, "conduction_spin_splitting_coefficient_α_eV_Å": 0}, "structure": {"cell": {"a": 7.657, "c": 22.46}, "sites": [["Ag", "18f", 0.0087, 0.3643, 0.3655], ["Sb", "6c", 0, 0, 0.1686], ["Te", "18f", 0.0008, 0.68, 0.4273]], "relaxed_in": "r²SCAN+rVV10", "starting_structure": "a calculated one from the Alexandria database"}, "ground_state": {"method": "r²SCAN+rVV10", "program": "dft", "energy_above_hull_meV_per_atom": 36, "magnetic_order": "none"}, "notes_on_the_results": {"notes": ["Without the coupling, neither edge is a threefold level that lies clear of the other bands, so no split-off energy is given."]}, "run_times": {"this_property": ["r²SCAN single point, 2 runs (14 atoms): 5 s (25 k-points) and 14 s (100 k-points) on 4 vCPUs (AMD EPYC 9R45).", "r²SCAN single point with band energies, 4 runs (14 atoms, 4×4×4 k-mesh): from 19 s (bands at 45 k-points) to 73 s (bands at 82 k-points) on 4 vCPUs, summing to 2.7 min.", "r²SCAN+SOC single point with band energies (14 atoms, 50 k-points, with a search for the band edges over many further k-points): 15 s on 16 vCPUs (AMD EPYC).", "Together these used 16 vCPU-minutes."]}}